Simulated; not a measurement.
{"formula": "LiSr2CuP2", "space_group": "P-6m2", "property": "refractive index and optical absorption", "method": {"name": "r²SCAN by independent particles, moved to HSE06's gap, without excitons, local fields, phonons or spin–orbit coupling", "program": "dft", "known_error": "In our tests on 54 crystals with direct gaps over 1.2 eV, it missed the refractive index measured below the gap by 3% on average, while Abbe numbers were about a quarter too high, and absorption near the edge was often only half the measured."}, "notes": ["The onsets share the error of HSE06's gap. In our tests on 80 compounds of Cu or Ag, HSE06 missed the measured gap by 0.35 eV on average, and was usually too narrow."], "caution": "Some of these results are doubtful; see the notes after them.", "structure": {"cell": {"a": 4.221, "c": 8.291}, "sites": [["Li", "1a", 0, 0, 0], ["Sr", "2h", "1/3", "2/3", 0.2496], ["Cu", "1f", "2/3", "1/3", 0.5], ["P", "1b", 0, 0, 0.5], ["P", "1e", "2/3", "1/3", 0]], "relaxed_in": "r²SCAN", "starting_structure": "a calculated one from the Open Quantum Materials Database"}, "values": {"refractive_index_at_long_wavelengths": 2.91, "electronic_permittivity": 8.46, "refractive_index_at_589_nm": 3.57, "refractive_index_at_589_nm_by_polarisation": {"across c": 3.69, "along c": 3.33}, "birefringence_at_long_wavelengths": 0.117, "birefringence_at_589_nm": 0.358, "abbe_number": null, "onset_of_direct_absorption_at_1_per_μm_eV": 1.88, "onset_above_band_gap_eV": 0.54, "onset_of_direct_absorption_at_10_per_μm_eV": 2.65, "direct_absorption_at_589_nm_per_μm": 5.2, "efficiency_of_an_ideal_solar_cell_0.5_μm_thick_by_direct_absorption_percent": 18.1}, "ground_state": {"method": "r²SCAN", "program": "dft", "energy_above_hull_meV_per_atom": 20, "magnetic_order": "none"}, "notes_on_the_results": {"notes": ["Every transition is moved up by 0.32 eV, which makes the least direct gap 1.49 eV, as in HSE06. The band gap in HSE06 is 1.34 eV, and without phonons nothing is absorbed between the two.", "The transition across r²SCAN's least direct gap, at Γ, is weak: its Kane energy 2|p|²/m is 0.86 eV, as a mean over polarisations (1.3 across c and 0.00 along c). That is summed over the 2 transitions within about 0.03 eV of the lowest. The first transition at that point whose mean Kane energy is 1 eV or more lies 0.37 eV higher.", "Direct absorption that is under 1 per μm, but can still matter in a thick piece, begins at the least direct gap of 1.49 eV.", "Some polarisation reaches 1 per μm at 1.87 eV, and at 2.64 eV all of them do, a spread of 0.77 eV. By axis, it is first reached at 1.87 eV across c and 2.64 eV along c.", "Up to 8 eV, the mean ε₂, smoothed by 0.1 eV, has peaks of 18 at 3.1 eV, 7.8 at 5.2 eV and 7.8 at 6.6 eV.", "Light of 589 nm lies above the direct gap, so the index there is the real part of a complex one, which we haven't tested and which can change fast with the wavelength. The mean index rises by 0.5636 from 656 to 486 nm, for an Abbe number of 4.6, which doesn't count, since the crystal absorbs at or near those wavelengths.", "Sunlight (AM1.5G) offers 35.1 mA/cm² above the band gap of 1.34 eV, of which a film 500 nm thick on a mirror, with no reflection at its front, absorbs 19.2 by direct transitions. With only the radiative loss of a perfect absorber with that gap, a film's efficiency would be 18.1%.", "The remaining notes are on the crystal's structure and ground state.", "At its size, the gap in r²SCAN is typically 20 to 40% too narrow, by our tests, and can be under half the real one."]}, "run_times": {"this_property": ["HSE06 single point with band energies, 2 runs (6 atoms, 196 k-points): 24 s (bands at 4 k-points) and 30 s (bands at 1 k-point) on 16 vCPUs (Intel Xeon).", "r²SCAN single point with independent-particle optics (6 atoms, 405 k-points, 61 bands, k·p interpolation between the k-points): 81 s on 4 vCPUs (Intel Xeon).", "r²SCAN single point with independent-particle optics (6 atoms, 405 k-points, 1 k-point for the optics, 20 empty bands): 13 s on 4 vCPUs (Intel Xeon).", "Together these used 21 vCPU-minutes."]}}